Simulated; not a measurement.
{"formula": "LiGdSe2", "space_group": "R-3m", "property": "effective masses", "method": {"name": "r²SCAN without spin–orbit coupling or phonons, as the bare bands' conductivity masses, averaged over each edge's carriers at 300 K", "program": "The DFT code and BoltzTraP2 26.3.1", "known_error": "We have no test on magnets, whose masses depend strongly on the functional."}, "notes": ["A carrier's mass is the harmonic mean over directions.", "The distance to the next band is the least at one k-point, among the states within 0.1 eV of the edge.", "The masses are averaged over magnetic domains.", "Spin–orbit coupling on its heavy atoms can change the masses markedly.", "The moments are held in their order, which a real crystal may have lost at 300 K. Another order, even of nearly the same energy, can halve or double a heavy mass.", "The magnetic cell is 4 times as large as the crystal's primitive cell. That folds the bands, so the next band can be the same one, brought from another wavevector.", "The remaining notes are on the crystal's structure and ground state.", "The gap in r²SCAN is typically 20 to 30% too narrow, by our tests.", "r²SCAN can choose the wrong magnetic order, or give one to a crystal that really has none."], "caution": "Some of these results are doubtful; see the notes after them.", "structure": {"cell": {"a": 4.107, "c": 19.494}, "sites": [["Li", "3a", 0, 0, 0], ["Gd", "3b", 0, 0, 0.5], ["Se", "6c", 0, 0, 0.2511]], "relaxed_in": "r²SCAN", "starting_structure": "a calculated one from the Materials Project"}, "values": {"electron_mass_mₑ": 0.56, "electron_masses_by_direction_mₑ": {"in the ab plane": 0.55, "along c": 0.59}, "electron_density_of_states_mass_mₑ": 1.3, "effective_density_of_conduction_states_at_300_K_per_cm3": 3.6e+19, "distance_to_the_next_conduction_band_of_its_spin_eV": 0.0, "hole_mass_mₑ": 0.84, "hole_masses_by_direction_mₑ": {"in the ab plane": 2.0, "along c": 0.39}, "hole_density_of_states_mass_mₑ": 2.2, "effective_density_of_valence_states_at_300_K_per_cm3": 8.2e+19, "distance_to_the_next_valence_band_of_its_spin_eV": 0.07}, "ground_state": {"method": "r²SCAN", "program": "dft", "energy_above_hull_meV_per_atom": 0, "magnetic_order": "antiferromagnetic"}, "notes_on_the_results": {"notes": ["Two bands of one spin meet at the conduction bottom.", "The remaining notes are on the crystal's structure and ground state.", "Learned potentials relaxed some other structures of this formula and put them higher, and DFT didn't calculate them, so one may still be lower."]}, "run_times": {"this_property": ["r²SCAN single point with band energies, 7 runs (16 atoms, 128 k-points, spin-polarised): from 14 s (bands at 1 k-point) to 97 s (bands at 267 k-points) on 16 vCPUs, summing to 5.5 min.", "BoltzTraP2, band interpolation and Boltzmann transport (16 atoms, 12 bands, 796 irreducible k-points): 33 s on 4 vCPUs (AMD EPYC).", "Together these used 90 vCPU-minutes."]}}